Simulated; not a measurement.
{"formula": "Ti4CuAlC2", "space_group": "P-6m2", "property": "magnetic ground state among collinear orders", "method": {"name": "r²SCAN", "program": "dft", "known_error": "On metals with no moment on V to Ni or in an f shell in our tests, it told rightly whether a magnet has a net moment or is an antiferromagnet in 4 of 7, gave moments to 7 of 18 that have no magnetic order, and made weak magnets' moments several times too large. Its competing phases and elements may have used any of our builds. Put on one zero, their energies agreed within 0.13 meV per atom in nine of ten, but about one magnetic run in fifty ended in another state."}, "notes": ["The moments are spins alone, and a site's is that within a sphere whose radius is about 0.4 of its atom's shortest bond.", "A label such as Ti2 counts that element's sites, in the structure's order."], "caution": "Some of these results are doubtful; see the notes after them.", "structure": {"cell": {"a": 3.032, "c": 13.452}, "sites": [["Ti", "2g", 0, 0, 0.3302], ["Ti", "2h", "1/3", "2/3", 0.1565], ["Cu", "1a", 0, 0, 0], ["Al", "1d", "1/3", "2/3", 0.5], ["C", "2i", "2/3", "1/3", 0.2442]], "relaxed_in": "r²SCAN", "starting_structure": "a calculated one from the Open Quantum Materials Database"}, "values": {"magnetic_order": "ferromagnetic", "kind_of_order_is_decided_in_this_method": false, "net_moment_μB_per_formula_unit": 0.62, "magnetisation_T": 0.068, "site_moments_μB": {"Ti2": 0.11, "Cu": 0.07}, "spin_polarisation_at_fermi_level_percent": -11, "list_of_orders": [{"order": "parallel spins", "energy_meV_per_magnetic_atom": 0}, {"order": "no moments", "energy_meV_per_magnetic_atom": 5.1}]}, "ground_state": {"method": "r²SCAN", "program": "dft", "energy_above_hull_meV_per_atom": 95}, "notes_on_the_results": {"notes": ["By their coarse meshes of k-points, the list's energies can be several meV off.", "The polarisation is averaged over about 0.1 eV, and is negative since it favours the minority spin.", "The magnetic order is undecided, since a rougher run with opposed spins, which are slight within the atomic spheres, ended near or below parallel spins and wasn't followed up. The values are for the lowest of the other states. DFT often gives a metal weak moments that the real one lacks, so this one's may not be real.", "No state is clearly lower than this one, of those found from six collinear starts. The list's distances and energies, per magnetic atom, are from rougher runs with fewer k-points, on the structure relaxed from parallel spins. With the two compared states relaxed and with the full k-points, the best other state lies 5.6 meV per magnetic atom higher. One rougher run, whose opposed spins are slight within the atomic spheres, ended 0.3 meV per magnetic atom below parallel spins, and isn't counted among the other states. So parallel spins may lead by less or not at all. The atoms that count as magnetic here are half of the Ti and all of the Cu."]}}